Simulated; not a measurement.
{"property": "XPS core-level shifts at a defect", "host": "monoclinic ZrO₂", "formula": "ZrO2", "space_group": "P2_1/c", "defect": "Cl on a site of O next to Ga on a site of Zr", "symbol": "Cl_O–Ga_Zr(0)", "charge": 0, "series": ["Core-level shifts of Cl in monoclinic ZrO₂", "Core-level shifts of Ga in monoclinic ZrO₂", "Core-level shifts of the host's atoms around a guest on a site of O next to Ga on a site of Zr in monoclinic ZrO₂"], "method": "Every value is calculated by DFT, and not measured, in the plane-wave PAW program VASP 6.6.1. The cell has 144 sites, on a lattice from r²SCAN in our DFT code, with one mean-value k-point, a cutoff of 410 eV, a finer grid for the density than usual and the PAW files Cl_GW, Ga_d_GW, O and Zr_sv. The start is the lowest state of this charge in an earlier search of many sites, shapes and spins, in r²SCAN and HSE06. Its relaxation is in the meta-GGA r²SCAN, as a closed shell. That state's bonds, charges and core levels are used to choose at most three atoms, within 5.5 Å of the defect. On that structure, r²SCAN, the screened hybrid HSE06 and the GGA PBEsol give each one's binding energy as the difference of two total energies (ΔSCF), without and with a whole core hole. Its electron leaves the cell, the valence electrons relax, and the atoms and the other core electrons are held. The hole has no spin, and there is no spin–orbit coupling. Such an energy holds a constant of the PAW file, so only its shift is given, from a reference in the same supercell. Our own code aligns each cell with the perfect one by its far atoms' core levels, and takes out the potential of a charged defect's images, as Kumagai and Oba's point charges (Phys. Rev. B 89, 195205) in the crystal's calculated static permittivity. Bader charges are from critic2, with the smooth valence density summed in the whole density's basins, so they can differ from all-electron ones. The warm-ups start from neutral atoms' density, which in a charged cell draws a harmless warning from VASP's mixer (BRMIX).", "definitions": "A positive shift is to a higher binding energy. It's that between two peaks of one sample, with one Fermi level, in the limit of few defects. A defect that moves the Fermi level also moves all the peaks together, which isn't counted. A charged defect's own potential is counted, with no screening by free carriers or by a nearby defect of the other sign. The initial-state part is from the Kohn–Sham core level in the ground state, and the screening part is the rest, which is negative where the electrons screen the hole better than at the reference. The final state is the one that an SCF with a closed shell reached, and there are no satellites, widths or intensities. Few atoms lie beside a dilute defect, so a shift doesn't show that its peak could be seen. A small v is a vacancy.", "lab_check": "This method missed its lab check, whose mark was a mean miss of 25%. On 36 shifts of a host's atom with one or two known bonds changed, r²SCAN's mean miss was 0.63 eV, or 56% of the measured shifts' mean size (59% in HSE06 and 52% in PBEsol). Of the 34 that were measured at 0.3 eV or more, it gave 33 the right sign and 1 almost no shift, but it gave the smaller shift of Si–H in silicon the wrong sign. All are lines of O, C, Si, Ge or As, so no metal's line was checked, and none was measured at a lone defect in a bulk crystal. They are of the same bond at a surface, at an interface or in a film, where its strain, screening and charge differ. Our shift was too large in 13 of the 14 where our defect was charged (mostly O–H), and too small in 15 of the 22 where it was neutral. On 6 shifts between two forms of a guest, mostly in heavily doped or implanted samples, r²SCAN's mean miss was 2.55 eV (89%), with every sign right. Most of that miss is from two shifts in SiO₂ between forms of opposite charge, which it made about 2.5 times too large.", "known_error": "In our tests in r²SCAN, a cell about twice as large moved 35 shifts at 16 charged defects by a mean 0.02 eV (1.5% of their mean size) and at most 0.08, and 12 shifts at 6 neutral ones by a mean 0.04 eV (6%) and at most 0.15, at a deep defect in silicon. A cutoff of 600 eV with harder PAW files for the light elements moved 20 shifts by a mean 0.01 eV (0.7%). Like atoms' core levels in the perfect cells differ by up to 0.04 eV, and mostly by under 0.01, so a shift of under 0.1 eV means little. Searching 61 defects again, with three times the random moves, found a lower state at 7 of their 183 stable charges (4%).", "notes": ["A list of an atom's neighbours stops at twelve or fourteen, and may skip mere contacts, so more atoms can lie within its range of lengths."], "lines": [{"line": "Cl 2p", "atom": "Cl1", "which": "the defect's own Cl", "neighbours_in_r²SCAN": "1 Ga at 2.31 Å, 2 Zr at 2.49 to 2.53 Å and 7 O at 2.70 to 2.97 Å", "Bader_charge_in_r²SCAN_e": -0.67, "against": "the line of Cl_O(+1) in the same crystal", "shift_eV": {"r²SCAN": -0.36, "HSE06": -0.4, "PBEsol": -0.36}, "agreement_between_methods": "The three methods agree on the sign. They span 0.04 eV, or 11% of their mean size.", "parts_in_r²SCAN_eV": {"initial_state": -0.34, "screening": -0.02}, "alignment_and_images_included_in_r²SCAN_eV": -0.23, "reference_sites_in_r²SCAN": [{"neighbours": "5 Zr at 2.43 to 3.29 Å and 9 O at 2.64 to 3.04 Å", "Bader_charge_e": -0.69}]}, {"line": "Ga 2p", "atom": "Ga2", "which": "the defect's own Ga", "neighbours_in_r²SCAN": "5 O at 1.89 to 2.10 Å and 1 Cl at 2.31 Å", "Bader_charge_in_r²SCAN_e": 1.96, "against": "the line of Ga_Zr(-1) in the same crystal", "shift_eV": {"r²SCAN": 0.24, "HSE06": 0.24, "PBEsol": 0.25}, "agreement_between_methods": "The three methods agree on the sign. They span 0.01 eV, or 4% of their mean size.", "parts_in_r²SCAN_eV": {"initial_state": 0.31, "screening": -0.07}, "alignment_and_images_included_in_r²SCAN_eV": 0.23, "reference_sites_in_r²SCAN": [{"neighbours": "6 O at 1.93 to 2.25 Å", "Bader_charge_e": 1.99}]}, {"line": "Zr 3d", "atom": "Zr8", "which": "the Zr whose bonds the defect changes most, or one of several such, which is on or near a site of its own, 2.5 Å from the nearest part of the defect", "neighbours_in_r²SCAN": "6 O at 2.06 to 2.23 Å and 1 Cl at 2.49 Å", "Bader_charge_in_r²SCAN_e": 2.6, "against": "the line of Zr in the perfect crystal", "shift_eV": {"r²SCAN": 0.04, "HSE06": 0.04, "PBEsol": 0.02}, "agreement_between_methods": "The three methods agree that it's within 0.1 eV of zero. They span 0.02 eV.", "parts_in_r²SCAN_eV": {"initial_state": 0.09, "screening": -0.05}, "alignment_and_images_included_in_r²SCAN_eV": -0.01, "reference_sites_in_r²SCAN": [{"neighbours": "7 O at 2.05 to 2.27 Å", "Bader_charge_e": 2.67}]}], "structure_in_r²SCAN": {"shape": "One Cl lies 0.30 Å from a 3-fold site of O, with 1 Ga at 2.31 Å, 2 Zr at 2.49 to 2.53 Å and 9 O at 2.70 to 3.06 Å. One Ga lies 0.59 Å from a 7-fold site of Zr, with 5 O at 1.89 to 2.10 Å and 1 Cl at 2.31 Å. Those two atoms are 2.31 Å apart. The site of O that holds Cl is of kind 2 of 2, which has 3 Zr at 2.05 to 2.16 Å in the perfect crystal.", "largest_force_eV_per_Å": 0.03, "triplet_above_the_closed_shell_at_this_structure_and_k_point_eV": 4.22, "nearest_and_most_shifted_atoms": {"columns": "atom, x, y and z (Å from the defect's middle), Bader charge (e), and initial-state shift (eV; Cl 2p, Ga 2p, O 1s and Zr 3d) from its own site in the perfect crystal, or for one of the defect's own atoms from its reference", "rows": ["Cl1 -0.555 -0.917 0.437 -0.67 -0.34", "Ga2 0.555 0.917 -0.437 +1.96 +0.31", "O3 1.641 2.155 -1.369 -1.35 +0.23", "O4 -1.179 1.711 -0.478 -1.30 -0.04", "O5 1.190 1.845 1.216 -1.34 -0.02", "O6 -0.195 0.007 -2.135 -1.30 -0.19", "O7 2.016 -0.495 -0.975 -1.35 -0.23", "Zr8 -2.651 -2.252 0.352 +2.60 +0.09", "Zr9 0.107 -1.757 2.731 +2.63 -0.03", "O10 1.739 -0.781 1.853 -1.30 -0.56", "O11 -1.688 -2.804 2.214 -1.31 +0.02", "O12 -1.313 -3.659 -0.341 -1.30 +0.08", "O13 -3.119 -0.686 -1.045 -1.36 +0.09", "O14 -1.155 -0.252 3.320 -1.30 +0.02", "O15 1.118 -3.289 1.392 -1.36 -0.04", "Zr16 -2.000 0.956 -2.315 +2.66 -0.06", "O17 -3.647 -3.232 -1.273 -1.36 +0.20", "O18 -4.093 -3.309 1.369 -1.34 +0.23", "O19 0.738 -3.224 4.033 -1.35 +0.21", "O20 3.897 -3.578 -0.375 -1.31 -0.14"]}, "references": {"Cl_O(+1)": "One Cl lies 0.67 Å from a 3-fold site of O, with 3 Zr at 2.43 to 2.63 Å and 9 O at 2.64 to 3.04 Å. The site of O that holds Cl is of kind 2 of 2, which has 3 Zr at 2.05 to 2.16 Å in the perfect crystal.", "Ga_Zr(-1)": "One Ga lies on a 7-fold site of Zr, with 6 O at 1.93 to 2.25 Å."}, "primitive_cell_Å": ["5.1534 0.0000 -0.0098", "0.0000 5.2249 0.0000", "-0.8617 0.0000 5.2606"], "supercell_matrix": [[-1, -2, -1], [1, -2, 1], [-2, 1, 1]], "nearest_image_Å": 12.5}, "run_times": ["r²SCAN relaxation in VASP, with core levels and a triplet's single point, 3 runs (144 atoms): 697 to 1,834 s each on 16 vCPUs (AMD EPYC).", "r²SCAN relaxation of the perfect cell in VASP, with core levels (144 atoms): 244 s on 16 vCPUs (Intel Xeon).", "r²SCAN single point in VASP, and its Bader charges in critic2, 4 runs (144 atoms): 287 to 491 s each on 16 vCPUs (AMD EPYC).", "r²SCAN single points without a core hole and with each, in VASP, from a semilocal warm-up, 5 runs (144 atoms): 330 to 1,276 s each on 16 vCPUs (AMD EPYC, Intel Xeon).", "HSE06 single point without a core hole, in VASP, from a semilocal warm-up, 4 runs (144 atoms): 681 to 1,614 s each on 16 vCPUs (AMD EPYC, Intel Xeon).", "HSE06 single point with a core hole, in VASP, from a semilocal warm-up, 8 runs (144 atoms): 877 to 2,587 s each on 16 vCPUs (AMD EPYC, Intel Xeon).", "PBEsol single points without a core hole and with each, in VASP, from a semilocal warm-up, 5 runs (144 atoms): 235 to 507 s each on 16 vCPUs (AMD EPYC).", "PBEsol single point without a core hole, in VASP, from a semilocal warm-up (144 atoms): 203 s on 16 vCPUs (AMD EPYC)."]}